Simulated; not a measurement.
{"formula": "BaSrGeSe4", "space_group": "P2_1/m", "property": "refractive index and optical absorption", "method": {"name": "r²SCAN+rVV10 by independent particles, moved to HSE06's gap, without excitons, local fields, phonons or spin–orbit coupling", "program": "dft", "known_error": "In our tests on 54 crystals with direct gaps over 1.2 eV, it missed the refractive index measured below the gap by 3% on average, while Abbe numbers were about a quarter too high, and absorption near the edge was often only half the measured."}, "notes": ["The onsets share the error of HSE06's gap. In our tests on 150 semiconductors to which it gave 1 to 4 eV, HSE06 missed the measured gap by 0.3 eV on average, and was up to about 1 eV too narrow in ionic ones.", "The remaining notes are on the crystal's structure and ground state.", "The gap in r²SCAN+rVV10 is typically 20 to 30% too narrow, by our tests."], "values": {"refractive_index_at_long_wavelengths": 2.37, "electronic_permittivity": 5.61, "refractive_index_at_589_nm": 2.52, "refractive_index_at_589_nm_by_polarisation": {"at 29° from a": 2.49, "at 11° from c": 2.53, "along b": 2.55}, "birefringence_at_long_wavelengths": 0.04, "birefringence_at_589_nm": 0.061, "abbe_number": null, "onset_of_direct_absorption_at_1_per_μm_eV": 2.53, "onset_above_band_gap_eV": 0.07, "onset_of_direct_absorption_at_10_per_μm_eV": 3.43, "direct_absorption_at_589_nm_per_μm": 0, "efficiency_of_an_ideal_solar_cell_0.5_μm_thick_by_direct_absorption_percent": 11.1}, "structure": {"cell": {"a": 7.034, "b": 7.031, "c": 8.797, "beta": 108.08}, "sites": [["Ba", "2e", 0.235, 0.25, 0.4325], ["Sr", "2e", 0.2676, 0.25, 0.9435], ["Ge", "2e", 0.7165, 0.25, 0.8067], ["Se", "2e", 0.903, 0.25, 0.0779], ["Se", "2e", 0.9062, 0.25, 0.6276], ["Se", "4f", 0.496, 0.5088, 0.7519]], "relaxed_in": "r²SCAN+rVV10", "starting_structure": "a calculated one from the Alexandria database"}, "ground_state": {"method": "r²SCAN+rVV10", "program": "dft", "energy_above_hull_meV_per_atom": 0, "magnetic_order": "none"}, "notes_on_the_results": {"notes": ["Every transition is moved up by 0.53 eV, which makes the least direct gap 2.49 eV, as in HSE06. The band gap in HSE06 is 2.46 eV, and without phonons nothing is absorbed between the two.", "The transition across r²SCAN+rVV10's least direct gap, at Γ, is allowed: its Kane energy 2|p|²/m is 1.39 eV, as a mean over polarisations.", "Some polarisation reaches 1 per μm at 2.49 eV, and at 3.11 eV all of them do, a spread of 0.62 eV. The first polarisation lies along b and the last nearly perpendicular to the ab plane, 90° apart.", "Up to 9 eV, the mean ε₂, smoothed, has peaks of 3.0 at 3.9 eV and 11 at 6.7 eV.", "The mean index rises by 0.1895 from 656 to 486 nm, for an Abbe number of 8.0, which doesn't count, since the crystal absorbs at or near those wavelengths.", "Sunlight (AM1.5G) offers 6.7 mA/cm² above the band gap of 2.46 eV, of which a film 500 nm thick on a mirror, with no reflection at its front, absorbs 5.6. With only the radiative loss of a perfect absorber with that gap, a film's efficiency would be 11.1%."]}, "run_times": {"this_property": ["HSE06 single point with band energies (14 atoms, 24 k-points, bands at 2 k-points): 36 s on 16 vCPUs (AMD EPYC).", "r²SCAN+rVV10 single point with independent-particle optics, 2 runs (14 atoms, 48 k-points): 55 s (1 k-point for the optics, 47 empty bands) and 17 min (93 empty bands) on 4 vCPUs (AMD EPYC).", "Together these used 80 vCPU-minutes."]}}